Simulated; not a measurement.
{"formula": "LaZnF5", "space_group": "C2/c", "property": "orbital make-up of the electronic states", "method": {"name": "r²SCAN, with Löwdin's projections of the states", "program": "our DFT code", "known_error": "In our tests on 61 crystals, our DFT code and VASP agreed within 0.05 eV on a centre and 1 point on a share nine times in ten, but another choice of orbitals often changes a share by 10 to 60% of itself, and typically moves a centre by 0.1 eV, or by 0.3 for an early metal's d and 0.7 for a metal's p."}, "notes": ["Our DFT code projects the states on free atoms' orbitals, made orthogonal by Löwdin's method, and our own script averages over energy, so counts and shares are approximate.", "A shell's centre is the mean energy of the middle 80% of its filled states, over all its element's atoms, and its marks are the means around their 10% and 90% points. Its count includes its share of the bonds, so a formally empty shell has one too.", "What a shell has below the lowest energy that is counted, as in the 2s bands of N, O and F, is left out, so its count can be short.", "In our tests against measurement (in arXiv:1505.05245 and arXiv:2007.11150), r²SCAN put the d states of Zn and Cd 1.6 to 3.2 eV too high.", "Energies are from the valence-band top, and states are counted down to −12 eV, or −17 for Zn 3d. A shell may have gaps between its marks, so its centre is a mean and needn't be a level. Weight in a distant band can pull a mark far out, and the centre too.", "The shares of the highest filled and the lowest empty state are means over any states that are degenerate with them. Those within 0.3 eV can differ, since a flatter band nearby can outweigh that state.", "The rest of the states lies in shells that aren't named, such as most elements' outer s, or in no orbital, as between the atoms. At the lowest empty state it is so large that the named shells are a poor description. Most metals' empty p shells aren't projected on, so their neighbours' counts and shares take in part of that weight.", "The d shell of La is wide enough to take in part of the neighbours' states, so its weight in the filled states can be too high.", "The f shell of La is empty in the free atom, so its count is mixed in from other states, and its weight in the filled states depends much on the projection.", "r²SCAN puts the empty f levels of La too low, so their share of the lowest empty states can be too high.", "The remaining notes are on the crystal's structure and ground state.", "The gap of a halide in r²SCAN is typically 25 to 35% too narrow, by our tests."], "structure": {"cell": {"a": 9.331, "b": 6.761, "c": 7.967, "beta": 115.22}, "sites": [["La", "4e", 0, 0.443, 0.25], ["Zn", "4a", 0, 0, 0], ["F", "4e", 0, 0.0861, 0.25], ["F", "8f", 0.0106, 0.304, 0.9692], ["F", "8f", 0.2307, 0.0219, 0.6181]], "relaxed_in": "r²SCAN", "starting_structure": "a calculated one from the Alexandria database"}, "values": {"filled_shells": {"La 5d": {"electrons_per_atom": 0.9, "centre_eV": -3.06, "lower_mark_eV": -4.6, "upper_mark_eV": -1.5}, "La 4f": {"electrons_per_atom": 0.2, "centre_eV": -2.34, "lower_mark_eV": -3.9, "upper_mark_eV": -0.9}, "Zn 3d": {"electrons_per_atom": 10.0, "centre_eV": -2.88, "lower_mark_eV": -4.4, "upper_mark_eV": -0.8}, "F 2p": {"electrons_per_atom": 5.6, "centre_eV": -2.49, "lower_mark_eV": -4.2, "upper_mark_eV": -1.2}}, "shares_within_0.3_eV_of_the_valence_band_top_percent": {"F 2p": 55, "Zn 3d": 40, "La 4f": 1, "La 5d": 1, "the rest": 3}, "shares_within_0.3_eV_of_the_conduction_band_bottom_percent": {"La 4f": 97, "La 5d": 1, "F 2p": 1, "the rest": 1}, "shares_of_the_highest_filled_state_percent": {"F 2p": 57, "Zn 3d": 39, "La 4f": 1, "the rest": 3}, "shares_of_the_lowest_empty_state_percent": {"La 4f": 5, "F 2p": 3, "the rest": 92}}, "ground_state": {"method": "r²SCAN", "program": "our DFT code", "energy_above_hull_meV_per_atom": 103, "magnetic_order": "none"}, "run_times": {"this_property": ["Our DFT code, r²SCAN single point with density of states (14 atoms, 100 k-points, 968-point k-mesh for the density of states): 25 s on 16 vCPUs (AMD EPYC)."]}}